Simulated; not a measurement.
{"material": "amorphous B₀.₈Sc₀.₂O₁.₅ on GaAs", "family": "amorphous insulators on silicon, germanium and other cubic channels", "design": {"channel": "GaAs", "host": "B", "guest": "Sc", "share": 0.2, "nitrogen": 0}, "what": "one periodic stack of amorphous B₀.₈Sc₀.₂O₁.₅ and GaAs(001), with two interfaces", "formula": "Ga48Sc13As40B51O108", "method": "A stack is periodic, with two abrupt interfaces on GaAs(001), and has no native oxide, interlayer, hydrogen or fixed charge. Both of the channel's faces end in Ga. The insulator has just enough extra anions to take the electrons of the faces' cut bonds. The insulator was melted and quenched between the faces by the learned potential PET-MAD, with every mass set to 25 u, under restraints that keep the channel whole, its back bonds free of anions, the anions apart and the film unpolarised. Then r²SCAN relaxed it for up to about eight steps at one k-point, with the channel's inner planes held, and lined up the two sides by the potentials at their atoms. The insulator's edges are medians over 6 cells of the glass alone, which PET-MAD quenched and r²SCAN relaxed. They are from PBE0 with 1/ε∞ of exact exchange, in one snapshot of PET-MAD's zero-point and 300 K vibrations. The channel's edges are HSE06's at r²SCAN's lattice, with the valence edge raised as spin–orbit coupling raises r²SCAN's. The code is our DFT code, but for the channel's lattice and spin–orbit shift and the glass's ε∞, which are VASP's.", "check_against_measurements": {"summary": "This method failed its check, against internal photoemission from one group on 12 channels and photoemission from seven groups on silicon. Between channels, a change in the insulator's conduction edge over the channel's valence edge was 0.68 eV off (root mean square), where 0.5 was allowed and predicting no change gives 0.70. A change of insulator was 0.69 eV off for electrons, against 0.64, and 0.87 for holes, against 0.92. Without silica, both were about twice as far off as predicting no change. Against internal photoemission, the conduction edges of insulators other than silica lay 0.5 eV too low on silicon, on average, and 0.5 eV too high on germanium. Barriers for holes were 0.7 eV too high on average, and Al₂O₃'s and HfO₂'s on silicon 0.9 to 2.3 eV too high. Nine of the alloy channels weren't compared, SiGe among them. The channel's gap, which the barrier for electrons subtracts, is unchecked, as are the density, the permittivity and the bonds.", "properties": {}}, "caveats": ["The potential feels no long-range field, and it sets where the ions near the interface end up, and so the interface's dipole. Melting eight pairs again in r²SCAN moved their mean barriers by up to 0.7 eV, and the standard errors leave that out.", "A stack has a gap if r²SCAN gives it over 0.3 eV at its one k-point. The others are averaged in, and the mean is unsound if they are the majority.", "By our own rule, a cell is partly crystallised if its cations' strongest Bragg peak is over half a perfect crystal's. Glassy ones have 0.15 to 0.4 of it, and some lie between.", "The hybrid's gaps of these glasses can miss those of real films by about 2 eV either way. Silica's is 9.9 eV against a measured 8.9 (Afanas'ev and Stesmans, 2000)."], "this_stack": {"electron_barrier_ev": 3.56, "hole_barrier_ev": 3.993, "r2scan_gap_at_one_k_point_ev": 1.865}, "mean_of_all_stacks": {"electron_barrier_ev": 3.597, "hole_barrier_ev": 3.955, "percent_with_a_gap": 90.0}, "partly_crystallised": false, "strongest_bragg_peak_of_the_cations": 0.145, "mean_atom_of_the_channel_faces": {"bonds_to_insulator_anions": 2.062, "bonds_to_insulator_cations": 0.062, "bonds_along_the_face": 0.0, "share_with_under_four_bonds": 0.0}, "largest_force_left_ev_angstrom": 0.259, "quench_ps": 14.1, "structure_from_learned_potential": {"lattice_angstrom": [[11.336, 0.0, 0.0], [0.0, 11.336, 0.0], [0.0, 0.0, 34.679]], "sites_fractional": [["Ga", 0.994, 0.9991, 0.4055], ["Ga", 0.2554, 0.2326, 0.4055], ["Ga", 0.018, 0.5182, 0.4175], ["Ga", 0.2558, 0.747, 0.4118], ["Ga", 0.5518, 0.0454, 0.4078], ["Ga", 0.7479, 0.2489, 0.4041], ["Ga", 0.5158, 0.5021, 0.3988], ["Ga", 0.7591, 0.7844, 0.4051], ["As", 0.1327, 0.385, 0.373], ["As", 0.3892, 0.1227, 0.3662], ["As", 0.1335, 0.8759, 0.3695], ["As", 0.3791, 0.6339, 0.3669], ["As", 0.6343, 0.3743, 0.3614], ["As", 0.8806, 0.1294, 0.3652], ["As", 0.627, 0.8896, 0.3643], ["As", 0.8805, 0.6296, 0.373], ["Ga", 0.0072, 0.2592, 0.3285], ["Ga", 0.2546, 0.0009, 0.3272], ["Ga", 0.0043, 0.7508, 0.3288], ["Ga", 0.2516, 0.5044, 0.3281], ["Ga", 0.5021, 0.2526, 0.3249], ["Ga", 0.7574, 0.0064, 0.3248], ["Ga", 0.502, 0.7569, 0.3261], ["Ga", 0.7589, 0.5071, 0.327], ["As", 0.125, 0.125, 0.286], ["As", 0.375, 0.375, 0.286], ["As", 0.125, 0.625, 0.286], ["As", 0.375, 0.875, 0.286], ["As", 0.625, 0.125, 0.286], ["As", 0.875, 0.375, 0.286], ["As", 0.625, 0.625, 0.286], ["As", 0.875, 0.875, 0.286], ["Ga", 0.0, 0.0, 0.2452], ["Ga", 0.25, 0.25, 0.2452], ["Ga", 0.0, 0.5, 0.2452], ["Ga", 0.25, 0.75, 0.2452], ["Ga", 0.5, 0.0, 0.2452], ["Ga", 0.75, 0.25, 0.2452], ["Ga", 0.5, 0.5, 0.2452], ["Ga", 0.75, 0.75, 0.2452], ["As", 0.125, 0.375, 0.2043], ["As", 0.375, 0.125, 0.2043], ["As", 0.125, 0.875, 0.2043], ["As", 0.375, 0.625, 0.2043], ["As", 0.625, 0.375, 0.2043], ["As", 0.875, 0.125, 0.2043], ["As", 0.625, 0.875, 0.2043], ["As", 0.875, 0.625, 0.2043], ["Ga", 0.0, 0.25, 0.1634], ["Ga", 0.25, 0.0, 0.1634], ["Ga", 0.0, 0.75, 0.1634], ["Ga", 0.25, 0.5, 0.1634], ["Ga", 0.5, 0.25, 0.1634], ["Ga", 0.75, 0.0, 0.1634], ["Ga", 0.5, 0.75, 0.1634], ["Ga", 0.75, 0.5, 0.1634], ["As", 0.125, 0.125, 0.1226], ["As", 0.375, 0.375, 0.1226], ["As", 0.125, 0.625, 0.1226], ["As", 0.375, 0.875, 0.1226], ["As", 0.625, 0.125, 0.1226], ["As", 0.875, 0.375, 0.1226], ["As", 0.625, 0.625, 0.1226], ["As", 0.875, 0.875, 0.1226], ["Ga", 0.0012, 0.005, 0.0818], ["Ga", 0.2476, 0.2504, 0.0818], ["Ga", 0.009, 0.4928, 0.0833], ["Ga", 0.2554, 0.746, 0.0829], ["Ga", 0.5021, 0.9973, 0.0795], ["Ga", 0.7529, 0.2437, 0.0803], ["Ga", 0.5032, 0.4993, 0.0814], ["Ga", 0.7443, 0.7524, 0.0834], ["As", 0.1263, 0.3717, 0.0396], ["As", 0.3723, 0.1292, 0.0396], ["As", 0.1355, 0.8787, 0.0442], ["As", 0.3801, 0.627, 0.0406], ["As", 0.625, 0.3713, 0.0412], ["As", 0.886, 0.1285, 0.0384], ["As", 0.6325, 0.8718, 0.0371], ["As", 0.8675, 0.6131, 0.0494], ["Ga", 0.9771, 0.2839, 0.9946], ["Ga", 0.2346, 0.0196, 0.9991], ["Ga", 0.9757, 0.7617, 0.0199], ["Ga", 0.2662, 0.4864, 0.0017], ["Ga", 0.4814, 0.2723, 0.9997], ["Ga", 0.7682, 0.9971, 0.9982], ["Ga", 0.5057, 0.7454, 0.9966], ["Ga", 0.7702, 0.4818, 0.0033], ["B", 0.7971, 0.3334, 0.6442], ["B", 0.6646, 0.9014, 0.763], ["O", 0.0597, 0.6775, 0.5008], ["O", 0.4269, 0.0711, 0.5309], ["Sc", 0.3781, 0.7072, 0.9134], ["O", 0.6947, 0.5936, 0.9739], ["B", 0.1385, 0.7165, 0.8512], ["O", 0.6247, 0.0211, 0.7613], ["O", 0.8827, 0.2765, 0.6241], ["O", 0.2743, 0.7148, 0.5818], ["O", 0.4704, 0.7467, 0.866], ["B", 0.8597, 0.4137, 0.8429], ["B", 0.0989, 0.9537, 0.4818], ["Sc", 0.1815, 0.9168, 0.9129], ["O", 0.7933, 0.3233, 0.8547], ["O", 0.3432, 0.5206, 0.9026], ["O", 0.1311, 0.1294, 0.418], ["O", 0.4047, 0.4064, 0.4209], ["Sc", 0.366, 0.9721, 0.4888], ["O", 0.4422, 0.8356, 0.9571], ["O", 0.8743, 0.3929, 0.9792], ["O", 0.4422, 0.6922, 0.7451], ["O", 0.4775, 0.4443, 0.748], ["O", 0.6024, 0.7003, 0.6842], ["B", 0.867, 0.2145, 0.5908], ["O", 0.4391, 0.383, 0.4887], ["O", 0.1897, 0.4189, 0.4942], ["O", 0.247, 0.8066, 0.7902], ["B", 0.1406, 0.6826, 0.959], ["O", 0.1442, 0.6104, 0.6228], ["O", 0.4331, 0.0179, 0.7025], ["B", 0.4703, 0.357, 0.5907], ["O", 0.4113, 0.9029, 0.8213], ["Sc", 0.4335, 0.3639, 0.9207], ["O", 0.4632, 0.0296, 0.6353], ["O", 0.8119, 0.501, 0.8195], ["B", 0.1504, 0.1686, 0.8709], ["O", 0.6335, 0.7829, 0.4521], ["Sc", 0.6417, 0.2392, 0.852], ["O", 0.6148, 0.4493, 0.68], ["B", 0.2948, 0.7562, 0.5461], ["O", 0.5114, 0.9673, 0.4531], ["O", 0.6772, 0.9375, 0.4967], ["B", 0.1423, 0.9028, 0.5486], ["Sc", 0.4094, 0.2473, 0.5271], ["O", 0.264, 0.6417, 0.7109], ["B", 0.7219, 0.5709, 0.8291], ["O", 0.9119, 0.101, 0.5918], ["O", 0.2454, 0.1331, 0.8486], ["B", 0.1516, 0.732, 0.7836], ["O", 0.6588, 0.8274, 0.7332], ["B", 0.4335, 0.347, 0.7556], ["O", 0.8189, 0.0092, 0.5368], ["O", 0.6856, 0.661, 0.8046], ["O", 0.9834, 0.3458, 0.5416], ["O", 0.9253, 0.6107, 0.5457], ["O", 0.476, 0.6461, 0.4677], ["B", 0.693, 0.1117, 0.7785], ["O", 0.3438, 0.6867, 0.5177], ["O", 0.2142, 0.7598, 0.9419], ["B", 0.7354, 0.0531, 0.8879], ["B", 0.8805, 0.0037, 0.5723], ["O", 0.4551, 0.1558, 0.8428], ["Sc", 0.5812, 0.592, 0.729], ["O", 0.4149, 0.4173, 0.5621], ["O", 0.1924, 0.5364, 0.5601], ["O", 0.6479, 0.1532, 0.4291], ["O", 0.0217, 0.7253, 0.967], ["O", 0.1039, 0.0512, 0.9692], ["O", 0.9395, 0.0131, 0.8323], ["B", 0.8402, 0.0632, 0.8215], ["O", 0.9763, 0.4363, 0.8524], ["O", 0.1053, 0.6781, 0.8151], ["O", 0.1274, 0.6531, 0.4362], ["O", 0.096, 0.8444, 0.4608], ["Sc", 0.0461, 0.4952, 0.5261], ["O", 0.5022, 0.6346, 0.9548], ["O", 0.9621, 0.4739, 0.4668], ["B", 0.2022, 0.6175, 0.5888], ["B", 0.3524, 0.1772, 0.863], ["Sc", 0.8615, 0.9261, 0.4826], ["O", 0.2168, 0.6471, 0.8726], ["O", 0.3894, 0.2462, 0.7635], ["O", 0.7459, 0.0828, 0.8478], ["B", 0.1488, 0.6763, 0.7136], ["B", 0.495, 0.9832, 0.669], ["O", 0.1785, 0.4347, 0.8701], ["O", 0.1045, 0.7135, 0.7485], ["B", 0.74, 0.7653, 0.8154], ["O", 0.1043, 0.232, 0.4772], ["O", 0.3741, 0.3853, 0.9778], ["Sc", 0.4642, 0.1066, 0.7884], ["O", 0.1992, 0.0305, 0.4761], ["O", 0.8481, 0.3531, 0.4276], ["O", 0.8063, 0.253, 0.5587], ["O", 0.5876, 0.9074, 0.6727], ["B", 0.6098, 0.4746, 0.8839], ["O", 0.6663, 0.5595, 0.8647], ["O", 0.9986, 0.888, 0.9241], ["O", 0.4963, 0.2416, 0.5809], ["O", 0.2417, 0.2492, 0.5297], ["B", 0.3512, 0.719, 0.7231], ["O", 0.0032, 0.7675, 0.6288], ["B", 0.0061, 0.8494, 0.6011], ["B", 0.093, 0.7261, 0.4665], ["B", 0.4074, 0.8422, 0.8573], ["O", 0.3296, 0.7998, 0.4573], ["O", 0.4922, 0.4076, 0.6257], ["B", 0.8737, 0.3126, 0.5318], ["O", 0.114, 0.8838, 0.5857], ["O", 0.5231, 0.0198, 0.9409], ["O", 0.6896, 0.1068, 0.9721], ["O", 0.7931, 0.9648, 0.9028], ["O", 0.3331, 0.8349, 0.709], ["O", 0.3558, 0.9686, 0.7622], ["B", 0.6146, 0.811, 0.6952], ["B", 0.7006, 0.9693, 0.5348], ["O", 0.7065, 0.8704, 0.7979], ["O", 0.008, 0.0346, 0.4627], ["O", 0.0648, 0.9415, 0.5218], ["O", 0.8707, 0.7726, 0.5034], ["B", 0.5791, 0.6719, 0.4491], ["O", 0.5483, 0.381, 0.8697], ["B", 0.8778, 0.3839, 0.4639], ["O", 0.0454, 0.2428, 0.9483], ["O", 0.8867, 0.8676, 0.9844], ["B", 0.3727, 0.9378, 0.7231], ["O", 0.0725, 0.6763, 0.6836], ["O", 0.2579, 0.8703, 0.5359], ["O", 0.3424, 0.2355, 0.4528], ["O", 0.5984, 0.4798, 0.9241], ["B", 0.4304, 0.9555, 0.95], ["B", 0.5773, 0.881, 0.4759], ["O", 0.818, 0.3844, 0.6791], ["B", 0.4103, 0.7411, 0.4838], ["B", 0.6036, 0.5719, 0.9506], ["B", 0.9416, 0.691, 0.5187], ["O", 0.6275, 0.5956, 0.4242], ["O", 0.8607, 0.8966, 0.4258], ["Sc", 0.3301, 0.4988, 0.5207], ["O", 0.33, 0.8804, 0.8849], ["O", 0.6356, 0.9658, 0.5659], ["O", 0.8216, 0.7669, 0.8432], ["O", 0.347, 0.2417, 0.8952], ["O", 0.6563, 0.1345, 0.9035], ["O", 0.1269, 0.1, 0.9039], ["B", 0.6008, 0.1217, 0.9436], ["O", 0.6855, 0.3343, 0.6283], ["O", 0.0763, 0.2561, 0.8614], ["B", 0.0781, 0.6858, 0.6448], ["O", 0.534, 0.2334, 0.951], ["O", 0.1667, 0.5737, 0.9705], ["O", 0.8107, 0.0979, 0.7842], ["B", 0.3346, 0.8846, 0.7916], ["O", 0.4877, 0.8312, 0.5014], ["B", 0.075, 0.3768, 0.8615], ["B", 0.3992, 0.3431, 0.4536], ["B", 0.9648, 0.835, 0.9557], ["Sc", 0.9195, 0.8828, 0.8693], ["B", 0.73, 0.4462, 0.6982], ["B", 0.1166, 0.1245, 0.4584], ["B", 0.5962, 0.3974, 0.645], ["B", 0.1779, 0.2966, 0.5006], ["O", 0.3145, 0.9957, 0.9528], ["Sc", 0.5074, 0.0646, 0.5837], ["O", 0.6236, 0.2, 0.7919], ["O", 0.1012, 0.82, 0.8657], ["O", 0.8264, 0.3328, 0.4956], ["O", 0.7367, 0.5063, 0.7305], ["B", 0.2432, 0.5291, 0.8808], ["O", 0.9043, 0.8948, 0.5864], ["B", 0.0898, 0.137, 0.9417]]}, "structure_after_r2scan": {"lattice_angstrom": [[11.336, 0.0, 0.0], [0.0, 11.336, 0.0], [0.0, 0.0, 34.679]], "sites_fractional": [["Ga", 0.9797, 0.9843, 0.4055], ["Ga", 0.2391, 0.2276, 0.4082], ["Ga", 0.0041, 0.5153, 0.4177], ["Ga", 0.239, 0.7411, 0.4107], ["Ga", 0.5387, 0.032, 0.4102], ["Ga", 0.744, 0.222, 0.4045], ["Ga", 0.5175, 0.515, 0.4039], ["Ga", 0.7551, 0.76, 0.3973], ["As", 0.1263, 0.3826, 0.3745], ["As", 0.3834, 0.1248, 0.369], ["As", 0.1279, 0.8749, 0.3687], ["As", 0.3734, 0.63, 0.3683], ["As", 0.6291, 0.37, 0.3675], ["As", 0.8778, 0.1196, 0.3631], ["As", 0.6169, 0.8826, 0.3642], ["As", 0.8822, 0.6179, 0.368], ["Ga", 0.0043, 0.2563, 0.3287], ["Ga", 0.254, 0.0004, 0.3277], ["Ga", 0.0032, 0.7497, 0.3272], ["Ga", 0.2487, 0.4995, 0.3286], ["Ga", 0.4994, 0.2529, 0.3267], ["Ga", 0.7494, 0.9993, 0.3246], ["Ga", 0.496, 0.7517, 0.3259], ["Ga", 0.7518, 0.4965, 0.3271], ["As", 0.125, 0.125, 0.286], ["As", 0.375, 0.375, 0.286], ["As", 0.125, 0.625, 0.286], ["As", 0.375, 0.875, 0.286], ["As", 0.625, 0.125, 0.286], ["As", 0.875, 0.375, 0.286], ["As", 0.625, 0.625, 0.286], ["As", 0.875, 0.875, 0.286], ["Ga", 0.0, 0.0, 0.2452], ["Ga", 0.25, 0.25, 0.2452], ["Ga", 0.0, 0.5, 0.2452], ["Ga", 0.25, 0.75, 0.2452], ["Ga", 0.5, 0.0, 0.2452], ["Ga", 0.75, 0.25, 0.2452], ["Ga", 0.5, 0.5, 0.2452], ["Ga", 0.75, 0.75, 0.2452], ["As", 0.125, 0.375, 0.2043], ["As", 0.375, 0.125, 0.2043], ["As", 0.125, 0.875, 0.2043], ["As", 0.375, 0.625, 0.2043], ["As", 0.625, 0.375, 0.2043], ["As", 0.875, 0.125, 0.2043], ["As", 0.625, 0.875, 0.2043], ["As", 0.875, 0.625, 0.2043], ["Ga", 0.0, 0.25, 0.1634], ["Ga", 0.25, 0.0, 0.1634], ["Ga", 0.0, 0.75, 0.1634], ["Ga", 0.25, 0.5, 0.1634], ["Ga", 0.5, 0.25, 0.1634], ["Ga", 0.75, 0.0, 0.1634], ["Ga", 0.5, 0.75, 0.1634], ["Ga", 0.75, 0.5, 0.1634], ["As", 0.125, 0.125, 0.1226], ["As", 0.375, 0.375, 0.1226], ["As", 0.125, 0.625, 0.1226], ["As", 0.375, 0.875, 0.1226], ["As", 0.625, 0.125, 0.1226], ["As", 0.875, 0.375, 0.1226], ["As", 0.625, 0.625, 0.1226], ["As", 0.875, 0.875, 0.1226], ["Ga", 0.9999, 0.0057, 0.0817], ["Ga", 0.248, 0.2497, 0.0815], ["Ga", 0.0069, 0.4941, 0.0828], ["Ga", 0.2541, 0.7461, 0.0827], ["Ga", 0.5007, 0.9975, 0.0795], ["Ga", 0.7516, 0.2458, 0.0797], ["Ga", 0.503, 0.4982, 0.0812], ["Ga", 0.7432, 0.7531, 0.0833], ["As", 0.1247, 0.3705, 0.0395], ["As", 0.3697, 0.1262, 0.0387], ["As", 0.1317, 0.8773, 0.0434], ["As", 0.3759, 0.6229, 0.0409], ["As", 0.6228, 0.3714, 0.0392], ["As", 0.8839, 0.1287, 0.0378], ["As", 0.6297, 0.8722, 0.0367], ["As", 0.8611, 0.6101, 0.0483], ["Ga", 0.9785, 0.281, 0.9943], ["Ga", 0.2311, 0.0145, 0.9979], ["Ga", 0.9683, 0.7625, 0.0209], ["Ga", 0.2641, 0.4826, 0.0006], ["Ga", 0.4771, 0.2695, 0.9985], ["Ga", 0.7619, 0.0005, 0.9977], ["Ga", 0.5019, 0.7409, 0.9985], ["Ga", 0.7689, 0.4801, 0.0003], ["B", 0.7646, 0.3374, 0.638], ["B", 0.6642, 0.8987, 0.7617], ["O", 0.0037, 0.6899, 0.4935], ["O", 0.3687, 0.0631, 0.5335], ["Sc", 0.3605, 0.6922, 0.9196], ["O", 0.699, 0.5828, 0.9664], ["B", 0.1332, 0.7063, 0.8546], ["O", 0.6339, 0.0183, 0.7581], ["O", 0.849, 0.2756, 0.6189], ["O", 0.2657, 0.6955, 0.5805], ["O", 0.449, 0.7126, 0.871], ["B", 0.8432, 0.4018, 0.8398], ["B", 0.0569, 0.9565, 0.483], ["Sc", 0.1733, 0.9134, 0.9136], ["O", 0.7755, 0.3118, 0.8511], ["O", 0.3242, 0.504, 0.9061], ["O", 0.112, 0.1278, 0.4205], ["O", 0.416, 0.411, 0.4271], ["Sc", 0.3178, 0.9616, 0.4896], ["O", 0.429, 0.8274, 0.9602], ["O", 0.8763, 0.3895, 0.9785], ["O", 0.4159, 0.687, 0.7444], ["O", 0.5177, 0.4721, 0.7654], ["O", 0.5724, 0.7067, 0.6841], ["B", 0.8366, 0.2064, 0.5871], ["O", 0.401, 0.3909, 0.496], ["O", 0.1375, 0.437, 0.4913], ["O", 0.215, 0.8217, 0.7813], ["B", 0.1295, 0.6829, 0.9609], ["O", 0.122, 0.6256, 0.6256], ["O", 0.4286, 0.0348, 0.71], ["B", 0.4203, 0.3393, 0.5959], ["O", 0.3882, 0.8514, 0.8223], ["Sc", 0.4241, 0.3496, 0.9178], ["O", 0.4294, 0.0333, 0.6409], ["O", 0.7987, 0.4874, 0.8145], ["B", 0.1385, 0.1613, 0.8674], ["O", 0.6054, 0.8204, 0.4553], ["Sc", 0.6246, 0.2271, 0.8488], ["O", 0.5839, 0.4293, 0.6812], ["B", 0.2737, 0.7353, 0.5437], ["O", 0.4646, 0.9818, 0.4557], ["O", 0.6228, 0.9669, 0.5011], ["B", 0.1035, 0.8704, 0.5457], ["Sc", 0.3622, 0.2409, 0.5284], ["O", 0.2419, 0.6668, 0.7046], ["B", 0.7103, 0.5597, 0.8238], ["O", 0.883, 0.0942, 0.5901], ["O", 0.23, 0.1279, 0.8435], ["B", 0.1444, 0.7221, 0.7838], ["O", 0.6399, 0.8205, 0.7336], ["B", 0.4667, 0.3787, 0.7571], ["O", 0.787, 0.0029, 0.5361], ["O", 0.6812, 0.6552, 0.7988], ["O", 0.9392, 0.3655, 0.5401], ["O", 0.8645, 0.6357, 0.5379], ["O", 0.4716, 0.6581, 0.4644], ["B", 0.6986, 0.1092, 0.7766], ["O", 0.3264, 0.6683, 0.5155], ["O", 0.2023, 0.7653, 0.9462], ["B", 0.7137, 0.0351, 0.8848], ["B", 0.8511, 0.9959, 0.5705], ["O", 0.4367, 0.1505, 0.8283], ["Sc", 0.5859, 0.6274, 0.738], ["O", 0.3591, 0.4067, 0.5708], ["O", 0.1305, 0.555, 0.5601], ["O", 0.6751, 0.0974, 0.4319], ["O", 0.0095, 0.7218, 0.9675], ["O", 0.1022, 0.0426, 0.966], ["O", 0.9296, 0.0047, 0.8354], ["B", 0.8331, 0.0555, 0.8222], ["O", 0.9571, 0.4263, 0.8519], ["O", 0.1267, 0.6649, 0.8177], ["O", 0.1002, 0.6592, 0.4339], ["O", 0.0763, 0.8539, 0.4586], ["Sc", 0.9896, 0.5186, 0.523], ["O", 0.498, 0.626, 0.9576], ["O", 0.9228, 0.4783, 0.4639], ["B", 0.1677, 0.6259, 0.5897], ["B", 0.3426, 0.1684, 0.8534], ["Sc", 0.7878, 0.9484, 0.4702], ["O", 0.1894, 0.6334, 0.8814], ["O", 0.4156, 0.2804, 0.7509], ["O", 0.7305, 0.0702, 0.8453], ["B", 0.1259, 0.6747, 0.7138], ["B", 0.4772, 0.995, 0.6732], ["O", 0.1556, 0.4216, 0.8752], ["O", 0.0902, 0.682, 0.7517], ["B", 0.7418, 0.756, 0.8116], ["O", 0.065, 0.2397, 0.477], ["O", 0.3689, 0.3786, 0.9761], ["Sc", 0.4657, 0.1253, 0.7722], ["O", 0.1571, 0.0399, 0.4812], ["O", 0.844, 0.3315, 0.4252], ["O", 0.7798, 0.2406, 0.5538], ["O", 0.5709, 0.9198, 0.6755], ["B", 0.5945, 0.47, 0.8794], ["O", 0.6502, 0.5515, 0.858], ["O", 0.9861, 0.885, 0.9241], ["O", 0.4488, 0.2284, 0.5816], ["O", 0.1984, 0.2844, 0.5299], ["B", 0.335, 0.7278, 0.7207], ["O", 0.9566, 0.7568, 0.6313], ["B", 0.9637, 0.825, 0.5994], ["B", 0.0578, 0.7365, 0.462], ["B", 0.3881, 0.8076, 0.8596], ["O", 0.3047, 0.7903, 0.4572], ["O", 0.4489, 0.3771, 0.632], ["B", 0.839, 0.3134, 0.5286], ["O", 0.0723, 0.8292, 0.5807], ["O", 0.5265, 0.0053, 0.948], ["O", 0.6967, 0.1097, 0.9674], ["O", 0.7685, 0.9432, 0.8988], ["O", 0.3369, 0.8483, 0.7086], ["O", 0.3588, 0.9633, 0.7674], ["B", 0.5919, 0.8155, 0.6944], ["B", 0.6656, 0.9854, 0.5378], ["O", 0.7141, 0.8644, 0.7951], ["O", 0.9684, 0.0339, 0.4628], ["O", 0.0303, 0.9304, 0.5226], ["O", 0.823, 0.8008, 0.4948], ["B", 0.5712, 0.7057, 0.449], ["O", 0.537, 0.3719, 0.8666], ["B", 0.8537, 0.3768, 0.4607], ["O", 0.0492, 0.2396, 0.948], ["O", 0.8796, 0.8679, 0.9851], ["B", 0.3696, 0.944, 0.7278], ["O", 0.0395, 0.6756, 0.6865], ["O", 0.2196, 0.8424, 0.5329], ["O", 0.3168, 0.249, 0.4562], ["O", 0.5805, 0.4809, 0.9191], ["B", 0.4259, 0.9475, 0.9523], ["B", 0.5344, 0.8994, 0.4798], ["O", 0.7912, 0.4056, 0.669], ["B", 0.3895, 0.7352, 0.483], ["B", 0.5977, 0.566, 0.9478], ["B", 0.8861, 0.7148, 0.5105], ["O", 0.6341, 0.6393, 0.4231], ["O", 0.8472, 0.8797, 0.42], ["Sc", 0.2739, 0.4825, 0.5283], ["O", 0.3204, 0.8616, 0.8871], ["O", 0.6054, 0.9907, 0.5704], ["O", 0.8209, 0.7488, 0.8396], ["O", 0.3541, 0.2262, 0.887], ["O", 0.6334, 0.1156, 0.9002], ["O", 0.1227, 0.0966, 0.9017], ["B", 0.5953, 0.1127, 0.9431], ["O", 0.6491, 0.3252, 0.6258], ["O", 0.0606, 0.2466, 0.8584], ["B", 0.042, 0.6852, 0.6475], ["O", 0.5254, 0.2232, 0.9495], ["O", 0.1614, 0.5737, 0.9707], ["O", 0.8145, 0.095, 0.7848], ["B", 0.317, 0.8721, 0.7926], ["O", 0.4506, 0.834, 0.5035], ["B", 0.0551, 0.3665, 0.8622], ["B", 0.381, 0.3538, 0.4587], ["B", 0.9545, 0.8324, 0.9561], ["Sc", 0.908, 0.8691, 0.8697], ["B", 0.7027, 0.4579, 0.6912], ["B", 0.0848, 0.1296, 0.4601], ["B", 0.56, 0.377, 0.6468], ["B", 0.1302, 0.3161, 0.499], ["O", 0.3131, 0.9952, 0.9516], ["Sc", 0.4555, 0.0534, 0.5858], ["O", 0.6275, 0.1998, 0.7869], ["O", 0.0923, 0.8122, 0.8658], ["O", 0.7951, 0.3268, 0.4916], ["O", 0.7205, 0.5307, 0.7201], ["B", 0.2208, 0.5152, 0.8864], ["O", 0.8714, 0.8882, 0.5862], ["B", 0.0881, 0.1326, 0.9399]]}, "definitions": "The barrier for holes is the channel's valence edge less the insulator's, and that for electrons is the insulator's conduction edge less the channel's. By our own rule, the glass's valence edge passes over one filled level for every 20 anions, which in oxides usually puts it 0.2 to 0.7 eV under the highest, and with nitrogen can put it further. Its conduction edge passes over up to as many empty levels that are spread over fewer than ten atoms.", "run_times": ["r²SCAN and HSE06 on the channel's crystal in our DFT code (8 atoms): 46 s on 16 vCPUs (Intel Xeon).", "melt, quench and vibrations of the glass with PET-MAD, 6 runs (125 atoms): 2,431 to 2,560 s each on 4 vCPUs (AMD EPYC).", "r²SCAN relaxation of the glass in our DFT code, 6 runs (125 atoms): 290 to 943 s each on 16 vCPUs (AMD EPYC).", "levels of the glass in our DFT code, once with HSE06 and twice with dielectric-dependent PBE0, 6 runs (125 atoms): 259 to 428 s each on 16 vCPUs (AMD EPYC, Intel Xeon).", "melt and quench of the insulator on the channel with PET-MAD, 10 runs (260 atoms): 1,146 to 5,089 s each on 16 vCPUs (AMD EPYC).", "r²SCAN relaxation of the stack in our DFT code, 10 runs (260 atoms): 197 to 626 s each on 16 vCPUs (AMD EPYC, Intel Xeon)."]}